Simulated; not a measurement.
{"formula": "Ti4SbAs2P", "space_group": "P-3m1", "property": "plasma frequency and Fermi velocity", "method": {"name": "r²SCAN", "program": "The DFT code and BoltzTraP2 26.3.1", "known_error": "In our tests on 28 metals, its plasma frequencies missed the measured ones by 13% in the median and were mostly too high, most of all in the magnets Fe and FeSn, at 1.7 and 2.6 times the measured."}, "notes": ["BoltzTraP2 interpolated the bands from 568 irreducible k-points. The sums over the Fermi surface are at 300 K, without spin–orbit coupling. The plasma frequency is Drude's, unscreened. All electrons are taken to have one mean free path λ, which isn't calculated. Correlations that make electrons heavier are left out.", "These are the figures of the magnetic order that is given, and can change much with that order."], "caution": "The crystal's structure or ground state is in some doubt; see the notes after the results.", "values": {"plasma_frequency_eV": 2.32, "rms_fermi_velocity_1e5_m_per_s": 2.49, "resistivity_times_mean_free_path_1e-16_ohm_m2": 25.2, "lowest_plasma_frequency_eV": 1.19, "highest_plasma_frequency_eV": 2.71, "resistivity_times_mean_free_path_along_best_axis_1e-16_ohm_m2": 19.1, "resistivity_times_mean_free_path_along_worst_axis_1e-16_ohm_m2": 71.2}, "structure": {"cell": {"a": 3.636, "c": 12.542}, "sites": [["Ti", "2d", "1/3", "2/3", 0.1447], ["Ti", "2d", "1/3", "2/3", 0.3974], ["Sb", "1a", 0, 0, 0], ["As", "2d", "1/3", "2/3", 0.7338], ["P", "1b", 0, 0, 0.5]], "relaxed_in": "r²SCAN", "starting_structure": "a calculated one from the Open Quantum Materials Database"}, "ground_state": {"method": "r²SCAN", "program": "dft", "energy_above_hull_meV_per_atom": 93, "magnetic_order": "antiferromagnetic"}, "notes_on_the_results": {"notes": ["The plasma frequency is 2.71 eV in the ab plane and 1.19 along c, with a root mean square of 2.32. On their own k-mesh, these sums have 0.59 states per eV and atom at the Fermi level.", "The resistivity times λ is 19.1 × 10⁻¹⁶ Ω m² in the ab plane and 71.2 along c, with a harmonic mean of 25.2.", "The remaining notes are on the crystal's structure and ground state.", "DFT often gives a metal weak moments that the real one lacks, so this one's may not be real."]}, "run_times": {"this_property": ["r²SCAN single point with band energies, 7 runs (16 atoms, 392 k-points, spin-polarised): from 23 s (bands at 91 k-points) to 81 s (bands at 320 k-points) on 16 vCPUs (AMD EPYC), summing to 5.8 min.", "BoltzTraP2, band interpolation and Boltzmann transport, 4 runs (16 atoms): from 6 s (28 bands, 42 irreducible k-points) to 8 s (28 bands, 568 irreducible k-points) on 4 vCPUs (Intel Xeon), summing to 27 s.", "Together these used 94 vCPU-minutes."]}}